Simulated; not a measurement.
{"formula": "V7Ru6B8", "space_group": "P6/m", "property": "Mössbauer parameters", "of": {"nucleus": "99Ru"}, "method": {"name": "r²SCAN", "program": "dft", "known_error": "In our tests its isomer shifts missed 11 measured ones by 0.06 mm/s on average, of a range of 1.9."}, "notes": ["The parameters are for atoms at rest. Velocities are for the γ ray of 89.4 keV. The coupling is eQVzz, for the excited level's tabulated quadrupole moment Q of +231 mb (Stone, IAEA, INDC(NDS)-0833, 2021).", "The isomer shift is against Ru metal, from the density at the nucleus by a straight line that is fitted to the measured shifts of 11 sites. Four of those are complex ions, which we calculated in salts of our own choice. We haven't compared this nucleus's calculated couplings with measured ones."], "structure": {"cell": {"a": 9.162, "c": 2.942}, "sites": [["V", "1a", 0, 0, 0], ["V", "6j", 0.0884, 0.3562, 0], ["Ru", "6k", 0.1482, 0.6417, 0.5], ["B", "2c", "1/3", "2/3", 0], ["B", "6k", 0.0626, 0.8446, 0.5]], "relaxed_in": "r²SCAN", "starting_structure": "a guess, made by putting other elements into another crystal's structure, and relaxing or resizing it with learned potentials"}, "values": {"sites": {"Ru": {"isomer_shift_mm_per_s": -0.05, "quadrupole_coupling_mm_per_s": -0.37, "Vzz_1e21_V_per_m2": -4.77, "asymmetry": 0.79, "Vzz_axis": "at right angles to c"}}}, "ground_state": {"method": "r²SCAN", "program": "dft", "energy_above_hull_meV_per_atom": 0, "magnetic_order": "none"}, "notes_on_the_results": {"notes": ["By Löwdin's projections, Ru's d orbitals hold 7.23 electrons, and dxy + dx²−y² − (dxz + dyz)/2 − dz² is 0.00, with z along the axis of Vzz. These counts move charge from anions to cations, so they compare only between sites with like neighbours, and to about 0.03 electron. A positive imbalance makes Vzz more positive, but uneven p orbitals, which aren't counted, often outweigh it."]}, "run_times": {"this_property": ["r²SCAN single point with electric field gradients, 2 runs (21 atoms): 13 s (612 k-points) and 19 s (1,078 k-points) on 16 vCPUs (AMD EPYC).", "r²SCAN single point (21 atoms, 612 k-points): 13 s on 16 vCPUs (AMD EPYC).", "Together these used 12 vCPU-minutes."]}}